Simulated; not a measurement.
{"formula": "Ca2B2O5", "space_group": "P2_12_12_1", "property": "Seebeck coefficient against doping and temperature", "of": {"carriers": "electrons"}, "method": {"name": "Boltzmann equation at a constant relaxation time, on HSE06's bands with spin–orbit coupling, as our own script fitted them to its levels and r²SCAN's", "program": "The DFT code and BoltzTraP2 26.3.1", "known_error": "In our only tests with gaps over 1 eV in r²SCAN, on three oxides and TiCoSb, whose gaps reach 2.2 eV, it fell short of all 14 measured coefficients, typically by a third. Our checks add no k-points between the lines that a note describes, so a value can occasionally be off by several times what they show, above all where many bands cross near an edge, as in a supercell."}, "notes": ["Each mass is that of one parabolic band with as many electrons and the same conductivity or Seebeck coefficient.", "The values without an axis are for grains of all orientations side by side.", "While one sign of carrier conducts, the coefficient depends on how the relaxation time changes with energy, and not on its length. The second set of values has scattering in proportion to the density of states, which in doped crystals missed measurements by more, nearly always falling short, and sometimes had the wrong sign.", "The highest power factor is sought among the dopings of 10¹⁷ to 10²¹ per cm³ that give the coefficient the carriers' own sign, and leave the Fermi level within 0.5 eV of the gap.", "Doping only moves the Fermi level in the static crystal's bands, which is crude at 10²¹ per cm³. Phonon drag and polarons are left out, and whether the crystal can be so doped or so heated isn't calculated.", "The remaining notes are on the crystal's structure and ground state.", "The gap in r²SCAN is typically 20 to 30% too narrow, by our tests."], "structure": {"cell": {"a": 3.545, "b": 6.342, "c": 19.217}, "sites": [["Ca", "4a", 0.2045, 0.1988, 0.2893], ["Ca", "4a", 0.2027, 0.058, 0.5619], ["B", "4a", 0.1439, 0.4984, 0.5825], ["B", "4a", 0.1845, 0.2841, 0.8437], ["O", "4a", 0.0019, 0.2019, 0.9039], ["O", "4a", 0.1879, 0.5154, 0.3523], ["O", "4a", 0.2007, 0.4422, 0.5153], ["O", "4a", 0.2072, 0.3596, 0.635], ["O", "4a", 0.2094, 0.1745, 0.7832]], "relaxed_in": "r²SCAN", "starting_structure": "a measured one from the Crystallography Open Database"}, "values": {"net_doping_per_cm3": [1e+18, 1e+19, 1e+20, 1e+21], "seebeck_coefficient_microvolt_per_K": {"300 K": [-411, -220, -74, null], "600 K": [-504, -308, -132, null], "900 K": [-557, -360, -174, null]}, "seebeck_coefficient_with_scattering_by_density_of_states_microvolt_per_K": {"300 K": [-366, -177, -49, null], "600 K": [-454, -260, -93, null], "900 K": [-506, -309, -128, null]}, "seebeck_coefficient_by_axis_microvolt_per_K": {"a": {"300 K": [-412, -221, -75, null], "600 K": [-505, -309, -134, null], "900 K": [-560, -363, -177, null]}, "b": {"300 K": [-411, -220, -73, null], "600 K": [-502, -306, -130, null], "900 K": [-554, -357, -171, null]}, "c": {"300 K": [-410, -219, null, null], "600 K": [null, null, null, null], "900 K": [null, null, null, null]}}, "conductivity_over_relaxation_time_1e18_per_ohm_m_s": {"300 K": [0.053, 0.52, 5.0, null], "600 K": [0.051, 0.51, 4.9, null], "900 K": [0.049, 0.49, 4.8, null]}, "conductivity_over_relaxation_time_by_axis_1e18_per_ohm_m_s": {"a": {"300 K": [0.066, 0.66, 6.4, null], "600 K": [0.064, 0.64, 6.3, null], "900 K": [0.063, 0.62, 6.1, null]}, "b": {"300 K": [0.047, 0.47, 4.5, null], "600 K": [0.045, 0.45, 4.3, null], "900 K": [0.043, 0.43, 4.2, null]}, "c": {"300 K": [0.045, 0.45, null, null], "600 K": [null, null, null, null], "900 K": [null, null, null, null]}}, "fermi_level_above_the_conduction_band_bottom_eV": {"300 K": [-0.06, 0.01, 0.14, null], "600 K": [-0.17, -0.05, 0.12, null], "900 K": [-0.31, -0.13, 0.09, null]}, "conductivity_mass_in_electron_masses": {"300 K": [0.53, 0.54, 0.56, null], "600 K": [0.55, 0.55, 0.57, null], "900 K": [0.57, 0.57, 0.59, null]}, "seebeck_mass_in_electron_masses": {"300 K": [0.53, 0.53, 0.55, null], "600 K": [0.54, 0.54, 0.55, null], "900 K": [0.54, 0.54, 0.55, null]}, "highest_power_factor_over_relaxation_time_1e10_W_per_m_K2_s": {"300 K": 3.1, "600 K": 8.6, "900 K": 15}, "doping_at_that_power_factor_per_cm3": {"300 K": 4e+19, "600 K": 9e+19, "900 K": 1e+20}, "seebeck_coefficient_at_that_power_factor_microvolt_per_K": {"300 K": -123, "600 K": -137, "900 K": -146}, "gap_of_these_bands_eV": 6.54}, "ground_state": {"method": "r²SCAN", "program": "dft", "energy_above_hull_meV_per_atom": 0, "magnetic_order": "none"}, "notes_on_the_results": {"notes": ["The bands are r²SCAN's, corrected by a fit to HSE06's own levels at 36 k-points. Near the edges the fit misses a point that is left out of it by about 2 meV, on average.", "The bands have a gap of 6.54 eV, against a gap of 5.40 eV in r²SCAN with spin–orbit coupling.", "The sums count the calculated bands' states within 1.2 eV of the band edges, with BoltzTraP2's limit on the Fermi function's argument (fd._FD_XMAX) set to 60. For the second set, our script finds the mean squared velocity at each energy in bins of 0.005 meV, on up to eight randomly shifted k-meshes.", "BoltzTraP2 interpolated the bands from 531 k-points that symmetry leaves distinct, and misses further points near the edges by about 1 meV. The crystal's lattice planes lie up to 19.2 Å apart, so each k-point near a band edge was put on a line of 16 across the zone, at right angles to those planes. As a check, the sums were repeated with lines of half as many, and with a Fourier series that is smoother from one line to the next, each time with other random shifts. That changes the given tables of Seebeck coefficients and conductivities by 4% or less, with a coefficient's size taken as at least 86 μV/K and at most 500. Any that it changes by over 5%, or doesn't give, is null, as is an axis's coefficient wherever its conductivity is. So is any mass or power factor that rests on one, or itself changes by over 10%, or whose best doping isn't settled.", "A Seebeck coefficient is also null where the Fermi level would lie over 0.5 eV beyond the gap, which wasn't calculated."]}, "run_times": {"this_property": ["r²SCAN+SOC single point with band energies, 4 runs (36 atoms, 24 k-points): from 31 s (bands at 6 k-points) to 1.9 min (bands at 44 k-points) on 16 vCPUs (AMD EPYC), summing to 5.1 min.", "Gaussian-process model of a hybrid's correction to the bands, 3 runs: 1 to 3 s each on 4 vCPUs (AMD EPYC), summing to 6 s.", "HSE06+SOC single point with band energies, 5 runs (36 atoms, 15 k-points, bands at 6 k-points, light settings): 72 s to 2.3 min each on 32 vCPUs (AMD EPYC), summing to 9.7 min.", "r²SCAN+SOC single point with band energies, 7 runs (36 atoms, 24 k-points): from 3.4 min to 6.5 min (both of those: bands at 63 k-points) on 16 vCPUs (Intel Xeon), summing to 33 min.", "BoltzTraP2, band interpolation and Boltzmann transport, 3 runs (36 atoms, 46 bands): from 64 s (295 irreducible k-points) to 2.4 min (531 irreducible k-points) on 4 vCPUs (AMD EPYC), summing to 4.9 min.", "Together these used 16 vCPU-hours."]}}